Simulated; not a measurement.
{"compound": "Ga(iPr-amd)3", "formula": "C24H51GaN6", "g_per_mol": 493.4, "ligands_with_charges_guessed_from_their_bond_lengths": {"iPr-amd": "CC(C)N=C(C)[N-]C(C)C, bound by 2 N in the start"}, "crystal": "This packing is hypothetical. The start is the measured structure of In(iPr-amd)3 (at 110 K, Gebhard et al., 2017, doi:10.1039/C7DT01280B; COD 7043169), with its In replaced by Ga. A real crystal of the compound, if there is one, may pack or join in another way, which would probably make it less volatile. Some of its sites were disordered, and only one of each was kept. As it's used here, it's in R3 and is made of molecules, with 1 C24H51GaN6 in a primitive cell.", "method": "Plane-wave PAW DFT in VASP 6.6.1, at 520 eV, without spin–orbit coupling. rev-vdW-DF2 relaxed the crystal, with its cell and in its starting symmetry unless a mode at Γ proved clearly unstable, and the free molecule. r²SCAN-D4, r²SCAN+rVV10 and, in all but the dearest crystals, PBE0-D4 are single points on those structures. The compound is taken to stay this crystal and to evaporate whole: melting, other crystal forms, the loss of a ligand and decomposition weren't calculated, so a value doesn't show that it can be sublimed. Each molecule is in a cube that keeps it over 9 Å from its images, with a dipole correction. The crystal's k-mesh is 2×2×2 for its energies, in a primitive cell of 9.5×9.5×9.5 Å. PBE0's exact exchange is cut off at 7 Å in both phases. No larger or smaller molecule was tried in the vapour. Every method shares rev-vdW-DF2's harmonic vibrations. The crystal has no thermal expansion or disorder, which overstates the entropy of sublimation and the pressure. The gas is ideal, with one conformer and any mirror image. Above its melting point the real pressure is the liquid's, which is lower. The vibrations come from finite differences, of 0.015 Å in the gas and 0.015 Å in the crystal, in a cell of 164 atoms at one k-point, with Phonopy and no dipole–dipole correction. Imaginary modes count as real, and none as under 8 cm⁻¹. By our own approximation, each group that can turn has a weak further spring, so that its entropy tends to a free rotor's and doesn't grow without limit.", "known_errors": ["In a check against measurements, rev-vdW-DF2 met our marks for enthalpies and temperatures, but missed our mark for changes between like compounds. They're mostly halides, carbonyls, cyclopentadienyls and β-diketonates, with no amide or alkoxide. Some vibrations, single points and gases' shapes were redone after its first scores.", "On 69 measured crystals the enthalpy's mean error was 13% in rev-vdW-DF2, 13% in r²SCAN-D4, 19% in r²SCAN+rVV10 and 11% in PBE0-D4, with biases of +8%, +3%, +17% and +3%. Part of that is the measurements', as two of one compound differ by 13% on average, in the 39 that have several. In rev-vdW-DF2 the change between 92 like pairs was off by 14 kJ/mol (81% of its mean size), with the right sign in 40 of the 53 changes of 10 kJ/mol or more.", "On 29, the kelvins at which a measured pressure is reached were off by 8%, 12%, 8% and 12%, in that order of methods, and the pressures by a mean 1.0, 1.6, 1.0 and 1.7 powers of ten. For the 16 metal-organics, hypothetical packings included, log10 of the calculated pressure over the measured one averaged +1.2, +1.9, +0.1 and +2.4, and 9 M(acac)3's entropies of sublimation were 12 to 20% too high, which r²SCAN+rVV10's high enthalpies offset.", "Hypothetical packings were off by 24% in 25 enthalpies and 15% in 6 temperatures, in rev-vdW-DF2. The worst temperature, ZrBr4's, was off by -44%.", "A second DFT program, our DFT code, repeated 44 early crystals' static energies on the same structures. It differed by a mean 1.5% in r²SCAN+rVV10, but was always lower in rev-vdW-DF2: by 4 to 7% for compounds with carbon, and by up to 18% for halides.", "In small crystals, 680 eV (six tested) or finer grids (five) moved the static energies by 0.6% at most. Another 3 Å on the least vacuum and the mesh's least repeat (eleven) moved them by up to 0.3%, or 2% in SbI3. A larger cell for the vibrations moved six crystals' entropies by up to 1.6%, and their lowest optical modes by up to 7%, but in 39 whose first cell had forces of over 0.04 eV/Å it moved the entropy by up to 6%, and in 17 of those a low mode by 10 to 58%. ", "For a random 30 early molecules of over 35 atoms, a longer search of the gas's shapes, from another seed, gained at most 0.6 kJ/mol (0.3% of the static energy). "], "spin": {"net_unpaired_electrons": "0", "about": "No other spin of the crystal's own molecule was calculated."}, "sublimation": [{"change": "Ga(iPr-amd)3, crystal → Ga(iPr-amd)3, gas", "static_energy_kJ_per_mol": {"rev-vdW-DF2": 145.4, "r²SCAN-D4": 126.0, "r²SCAN+rVV10": 150.8, "PBE0-D4": 114.6, "range": "36.2 kJ/mol, 27% of their mean size"}, "enthalpy_at_298_K_kJ_per_mol": {"rev-vdW-DF2": 142.0, "r²SCAN-D4": 122.6, "r²SCAN+rVV10": 147.4, "PBE0-D4": 111.2, "range": "36.2 kJ/mol, 28% of their mean size"}, "entropy_at_298_K_and_1_bar_J_per_mol_K": 263, "zero_point_change_kJ_per_mol": -3.5}], "vapour_pressure_over_the_crystal": {"°C": [25, 125, 175, 225], "log10_Pa": {"r²SCAN-D4": [-2.8, 2.6, 4.4, 5.8], "r²SCAN+rVV10": [-7.1, -0.7, 1.5, 3.2], "PBE0-D4": [-0.8, 4.1, 5.7, 7.0]}, "K_at_which_it_is_133_Pa_(1_Torr)": {"rev-vdW-DF2": 449, "r²SCAN-D4": 387, "r²SCAN+rVV10": 466, "PBE0-D4": 350, "range": "116 K, 28% of their mean size"}}, "parts_of_the_first_static_energy_kJ_per_mol": {"parting_the_rigid_molecules_in_rev-vdW-DF2": 151.0, "their_relaxing_in_the_gas_in_rev-vdW-DF2": -5.6, "the_D4_term_of_r²SCAN-D4": 94.4, "the_D4_term_of_PBE0-D4": 144.9}, "in_rev-vdW-DF2": {"mean_bonds_Å": {"relaxed_crystal": {"Ga–N": 2.102}, "gas": {"Ga–N": 2.105}}, "crystal": {"density_g_per_cm3": 1.225, "short_contacts_between_molecules_Å": {"C···H": 2.85, "C···C": 3.42, "H···H": 2.34}, "lowest_optical_modes_at_Γ_cm-1": "53 53 57 58 58 77 79 87 87 92 92 94", "space_group": "R3", "hall_symbol": "R 3", "cell_Å_and_degrees": [15.587, 15.587, 9.536, 90.0, 90.0, 120.0], "fractional_sites": "Ga 0.6667 0.3333 0.3816; N 0.3592 0.7988 0.8085; N 0.2675 0.7411 0.6167; C 0.3068 0.8140 0.7108; C 0.2954 0.9043 0.7084; C 0.3743 0.8354 0.0610; C 0.1927 0.2237 0.2457; C 0.4458 0.2869 0.1682; C 0.2422 0.7649 0.3671; C 0.4194 0.8709 0.9151; C 0.5277 0.3956 0.1782; H 0.2562 0.9069 0.6144; H 0.2544 0.9063 0.8013; H 0.3687 0.9722 0.7104; H 0.3697 0.7641 0.0855; H 0.2989 0.8246 0.0673; H 0.4203 0.8891 0.1425; H 0.2297 0.2577 0.1461; H 0.1927 0.1534 0.2578; H 0.2364 0.2737 0.3320; H 0.3911 0.2781 0.0877; H 0.4067 0.2596 0.2687; H 0.4782 0.2409 0.1391; H 0.2827 0.7263 0.3374; H 0.2954 0.8451 0.3672; H 0.5192 0.4160 0.9526; H 0.4220 0.9421 0.8946; H 0.4920 0.4391 0.2089"}, "gas": {"Ga(iPr-amd)3": {"search": "The learned potential OrbMol-v2 relaxed 48 shaken starts, with any groups turned, and no other isomer tried. DFT relaxed the shape that it has in the crystal's start, and the potential's lowest. The second ended lower, by 3.5 kJ/mol.", "ligand_atoms_at_bonding_distance": "Ga has 6 N", "dipole_D": 0.14, "symmetry_within_0.3_Å": {"symmetry_number": 1, "is_chiral": true}, "lowest_modes_cm-1": "34 37 54 57 62 64 68 68 72 74 80 83", "structure_Å": "Ga 0.032 -0.005 -0.003; N -1.505 -1.152 -0.798; N -1.019 0.831 -1.655; N 1.636 -0.674 -1.189; N 1.869 1.041 0.195; N 0.181 -0.922 1.906; N -1.044 0.884 1.535; C -1.788 -0.256 -1.740; C 2.455 0.264 -0.714; C -0.619 0.005 2.439; C -2.846 -0.471 -2.791; C 3.873 0.425 -1.198; C -0.990 0.074 3.897; C -1.353 -3.585 -0.587; C -2.988 -2.273 0.821; C 0.432 2.517 -2.650; C -2.060 2.873 -2.625; C 2.359 -2.942 -1.854; C 0.842 -1.578 -3.342; C 2.121 1.914 2.484; C 2.417 3.436 0.489; C 0.212 -3.073 3.158; C 2.229 -2.240 1.903; C -3.340 1.612 1.009; C -1.485 3.285 1.380; C -2.271 -2.359 -0.534; C -0.933 1.832 -2.711; C 1.981 -1.528 -2.318; C 2.578 2.007 1.024; C 0.995 -1.831 2.705; C -2.044 1.912 1.774; H -2.737 0.233 -3.625; H -2.802 -1.494 -3.192; H -3.850 -0.328 -2.357; H 4.409 -0.536 -1.182; H 4.436 1.149 -0.598; H 3.874 0.785 -2.240; H -2.032 -0.259 4.042; H -0.917 1.106 4.272; H -0.344 -0.564 4.511; H -0.516 -3.453 0.116; H -0.932 -3.720 -1.595; H -1.899 -4.501 -0.313; H -3.707 -1.441 0.829; H -2.254 -2.105 1.623; H -3.535 -3.206 1.032; H 0.525 3.268 -3.450; H 1.243 1.781 -2.757; H 0.563 3.020 -1.681; H -1.989 3.437 -1.683; H -3.052 2.398 -2.658; H -1.994 3.589 -3.461; H 1.511 -3.411 -1.332; H 3.212 -2.913 -1.159; H 2.632 -3.577 -2.712; H 1.126 -2.210 -4.199; H -0.065 -1.997 -2.883; H 0.604 -0.570 -3.714; H 2.680 2.633 3.104; H 2.290 0.903 2.884; H 1.049 2.140 2.566; H 1.354 3.724 0.484; H 2.796 3.514 -0.542; H 2.967 4.155 1.117; H -0.112 -3.660 2.286; H -0.687 -2.797 3.730; H 0.841 -3.718 3.794; H 2.814 -1.356 1.607; H 1.928 -2.764 0.984; H 2.872 -2.911 2.494; H -4.079 2.416 1.162; H -3.128 1.529 -0.068; H -3.783 0.665 1.350; H -1.134 3.257 0.337; H -0.633 3.564 2.018; H -2.256 4.067 1.470; H -3.047 -2.483 -1.313; H -1.007 1.337 -3.703; H 2.862 -1.105 -2.838; H 3.660 1.770 1.019; H 1.355 -1.307 3.617; H -2.293 1.945 2.852"}}}, "run_times": ["r²SCAN single point on a molecule, to choose its spin, in VASP (82 atoms): 143 s on 32 vCPUs (AMD EPYC).", "rev-vdW-DF2 relaxation of a crystal and its cell in VASP (82 atoms): 425 s on 16 vCPUs (AMD EPYC).", "rev-vdW-DF2 force constants of a crystal by finite differences in VASP, 2 runs (164 atoms): 2,858 to 3,460 s each on 16 vCPUs (AMD EPYC).", "phonons and free energies from the force constants, in Phonopy (82 atoms): 4 s on 4 vCPUs (AMD EPYC).", "single points on a crystal, up to r²SCAN+rVV10, in VASP (82 atoms): 431 s on 16 vCPUs (Intel Xeon).", "single points on a crystal, up to PBE0, in VASP (82 atoms): 910 s on 16 vCPUs (AMD EPYC).", "rev-vdW-DF2 single point on a molecule in its crystal's shape, in VASP (82 atoms): 140 s on 32 vCPUs (Intel Xeon).", "a search of a molecule's shapes, with the learned potential OrbMol-v2 (82 atoms): 410 s on 8 vCPUs (Intel Xeon).", "rev-vdW-DF2 relaxation of a molecule in VASP, 2 runs (82 atoms): 627 to 1,379 s each on 32 vCPUs (AMD EPYC).", "rev-vdW-DF2 force constants of a molecule by finite differences in VASP, 21 runs (82 atoms): 946 to 1,698 s each on 32 vCPUs (AMD EPYC, Intel Xeon).", "single points on a molecule, up to r²SCAN+rVV10, in VASP (82 atoms): 1,004 s on 32 vCPUs (AMD EPYC).", "single points on a molecule, up to PBE0, in VASP (82 atoms): 1,290 s on 32 vCPUs (Intel Xeon)."]}